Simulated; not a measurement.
{"formula": "BeInCl3", "space_group": "C2/m", "property": "relaxed structure and formation energy", "method": {"name": "r²SCAN+rVV10", "program": "dft"}, "notes": ["A learned potential took the relaxation's first steps, and DFT finished it. No distortion of lower symmetry was looked for, except any that an order of spins or orbitals brings, so the crystal may be unstable against one.", "The hull is built from a list of measured and predicted phases of these elements, in the same method. Most of those were relaxed by a learned potential and then loosely by DFT, which in a few left the potential's cell as it was.", "A label such as Cl1 counts that element's sites, in the structure's order.", "The formation energy is relative to hcp Be, fcc In and Cl₂ molecules.", "The gap of a halide in r²SCAN+rVV10 is typically 25 to 35% too narrow, by our tests."], "caution": "Some of these results are doubtful; see the notes after them.", "values": {"formation_energy_eV_per_atom": -1.438, "energy_above_hull_meV_per_atom": 0, "cohesive_energy_eV_per_atom": 3.53, "band_gap_eV": 3.32, "gap_is_direct": true, "least_direct_gap_eV": 3.32, "density_g_per_cm3": 3.16, "volume_Å3_per_atom": 24.16, "magnetic_order": "none", "dimensions_of_bonding": 3, "is_polar": false, "nearest_neighbours_Å": {"Be–Cl": 1.98, "In–Cl": 3.1}, "neighbours": {"Be": "4 Cl (2 at 1.98 and 2 at 2.08 Å) [BeCl₄ tetrahedron, angles 98 to 113°]", "In": "9 Cl at 3.10 to 3.61 Å [1 more Cl at 3.87 Å]", "Cl1": "2 Be at 2.08 Å (82° apart) and 1 In at 3.23 Å", "Cl2": "1 Be at 1.98 Å and 4 In at 3.10 to 3.61 Å"}, "shortest_distances_of_other_pairs_Å": {"Be–Be": 2.73, "Be–In": 3.74}, "lowest_mixture_of_other_formulas": [{"formula": "BeIn2Cl4", "space_group": "P2_1/m", "share_of_atoms": 0.7, "formation_energy_eV_per_atom": -1.322, "structure_is_from": "our own calculations"}, {"formula": "BeCl2", "space_group": "I4_1/acd", "share_of_atoms": 0.3, "formation_energy_eV_per_atom": -1.707, "structure_is_from": "the Materials Project"}], "energy_above_that_mixture_meV_per_atom": 0}, "structure": {"cell": {"a": 10.652, "b": 8.75, "c": 5.187, "beta": 92.33}, "sites": [["Be", "4g", 0, 0.156, 0], ["In", "4i", 0.327, 0, 0.2227], ["Cl", "4i", 0.1009, 0, 0.7894], ["Cl", "8j", 0.1141, 0.2809, 0.225]], "relaxed_in": "r²SCAN+rVV10", "before_relaxation": {"source": "a guess, made by putting other elements into another crystal's structure, and relaxing or resizing it with learned potentials", "space_group": "C2/m", "cell": {"a": 11.041, "b": 8.744, "c": 5.392, "beta": 93.65}, "sites": [["Be", "4g", 0, 0.156, 0], ["In", "4i", 0.3303, 0, 0.1989], ["Cl", "4i", 0.0968, 0, 0.8], ["Cl", "8j", 0.1117, 0.2826, 0.2192]]}}, "notes_on_the_results": {"notes": ["Through its 4 Cl, Be shares edges with 1 Be and 4 In, and corners with 2 In. Through its 9 Cl, In shares faces with 2 In, edges with 4 Be and 6 In, and corners with 2 Be and 4 In.", "Learned potentials relaxed some other structures of this formula and put them higher, and DFT didn't calculate them, so one may still be lower.", "No moments survive from a start with parallel spins.", "The band gap is direct, at the zone-boundary point k = (1, 0, 0). Here k is in the reciprocal axes of the conventional cell."], "on_the_method": {"known_error": "On compounds with a large volume per atom in our tests, it missed measured formation enthalpies by 0.06 eV per atom and volumes by 1.7% on average. Its competing phases and elements may have used any of our builds. Put on one zero, their energies agreed within 0.13 meV per atom in nine of ten, but about one magnetic run in fifty ended in another state."}}, "run_times": {"relaxation_and_ground_state": ["The learned potential PET-MAD, first guess at the structure, which DFT may not use (10 atoms): 13 s on 4 vCPUs (Intel Xeon).", "r²SCAN+rVV10 single point (10 atoms, 48 k-points, spin-polarised): 22 s on 4 vCPUs (Intel Xeon).", "r²SCAN+rVV10 relaxation, 2 runs (10 atoms): 13 s (180 k-points, 2 steps) and 18 s (48 k-points, 9 steps) on 16 vCPUs (Intel Xeon).", "r²SCAN+rVV10 single point with band energies (10 atoms, 48 k-points, bands at 87 k-points): 8 s on 16 vCPUs (Intel Xeon).", "r²SCAN+rVV10 single point with band energies (10 atoms, 48 k-points, bands at 5 k-points): 11 s on 4 vCPUs (Intel Xeon).", "Together these used 13 vCPU-minutes."]}}